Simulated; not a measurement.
{"formula": "Cd2ZnSe2S", "space_group": "Cmc2_1", "property": "surface energy and band edges", "of": {"face": "(3 1 0)", "termination": "CdSe, with CdZnSeS at 0.21 Å beneath it as cut"}, "method": {"name": "r²SCAN+rVV10 on a slab, with HSE06 for the band edges that are marked so", "program": "dft", "known_error": "In our tests on ten faces, ionisation energies were on average 0.4 eV off in HSE06 and 0.8 in r²SCAN, and up to 1.1 and 1.7 too low (MgO), and seven faces' affinities 0.3 and 0.4 eV off on average, and up to 0.9 and 1.2; the surface energy is untested."}, "notes": ["The cut breaks 2.4 Cd–S (2.54 Å), 2.4 Cd–Se (2.64 Å) and 2.4 Zn–Se (2.45 Å) bonds per nm², for the two new faces together.", "The slab is bare and stoichiometric. A learned potential (PET-OMat) chose its cut and starting positions, from which r²SCAN+rVV10 relaxed it, with its middle held. A reconstruction may have been missed.", "The remaining notes are on the crystal's structure and ground state.", "The gap in r²SCAN+rVV10 is typically 20 to 30% too narrow, by our tests."], "structure": {"cell": {"a": 12.505, "b": 7.166, "c": 6.708}, "sites": [["Cd", "8b", 0.1588, 0.1754, 0], ["Zn", "4a", 0, 0.3515, 0.4833], ["Se", "8b", 0.1557, 0.1793, 0.6059], ["S", "4a", 0, 0.3563, 0.1348]], "relaxed_in": "r²SCAN+rVV10", "starting_structure": "a calculated one from the Alexandria database", "slab": {"atoms": 60, "thickness_A": 18.0, "surface_cell": {"a": 6.71, "b": 12.44, "gamma": 90.0}}}, "values": {"surface_energy_J_per_m2": 0.49, "ionisation_energy_eV": 6.1, "electron_affinity_eV": 4.63, "ionisation_energy_hse06_eV": 6.42, "electron_affinity_hse06_eV": 4.39, "gap_at_face_eV": 1.47, "tensile_surface_stress_averaged_over_directions_N_per_m": 0.1, "outer_atoms_move_out_from_slab_middle_A": {"Cd": -0.58, "Se": 0.22}}, "ground_state": {"method": "r²SCAN+rVV10", "program": "dft", "energy_above_hull_meV_per_atom": 22, "magnetic_order": "none"}, "run_times": {"this_property": ["The learned potential PET-OMat, first guess at the structure, which DFT may not use (12 atoms): 10 s on 4 vCPUs (AMD EPYC).", "The learned potential PET-OMat, screening and relaxations of candidate slabs, 3 runs (at most 128 atoms): from 41 s (1 face) to 4.1 min (12 faces) on 16 vCPUs (Intel Xeon), summing to 5.5 min.", "r²SCAN+rVV10 relaxation in a fixed cell, 2 runs (cell with vacuum): 1.7 min (24 atoms, 9 k-points, 4 steps) and 1.7 min (36 atoms, 6 k-points, 6 steps) on 4 vCPUs (Intel Xeon).", "r²SCAN+rVV10 single point, 5 runs: from 11 s (12 atoms, 36 k-points) to 82 s (36 atoms, 6 k-points, cell with vacuum) on 4 vCPUs, summing to 2.7 min.", "r²SCAN+rVV10 relaxation in a fixed cell, 4 runs (cell with vacuum): from 23 s (24 atoms, 9 k-points, 5 steps) to 52 s (60 atoms, 6 k-points, 6 steps) on 16 vCPUs, summing to 2.3 min.", "r²SCAN+rVV10 single point, 3 runs (cell with vacuum): from 17 s (36 atoms, 9 k-points) to 40 s (60 atoms, 6 k-points) on 16 vCPUs (AMD EPYC), summing to 78 s.", "r²SCAN+rVV10 single point, 4 runs (cell with vacuum): from 27 s (24 atoms, 4 k-points) to 41 s (24 atoms, 9 k-points) on 4 vCPUs (AMD EPYC), summing to 2.1 min.", "r²SCAN+rVV10 single point with band energies, 3 runs (cell with vacuum): from 26 s (36 atoms, 9 k-points, bands at 16 k-points) to 1.8 min (60 atoms, 6 k-points, bands at 14 k-points) on 16 vCPUs (AMD EPYC), summing to 2.9 min.", "r²SCAN+rVV10 single point with band energies, 2 runs (12 atoms, bands at 1 k-point): 14 s (3×3×3 k-mesh) and 18 s (64 k-points) on 4 vCPUs (AMD EPYC).", "HSE06 single point (12 atoms, 64 k-points): 32 s on 16 vCPUs (AMD EPYC).", "HSE06 single point, 3 runs (cell with vacuum): from 29 s (24 atoms, 4 k-points) to 42 s (36 atoms, 2 k-points) on 16 vCPUs, summing to 1.8 min.", "Together these used 4.4 vCPU-hours.", "These runs were for 3 cuts of its faces together."]}}